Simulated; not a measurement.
{"formula": "TlVO2(SO4)·3H2O", "space_group": "P2_1", "property": "band gap", "method": {"name": "HSE06, without phonons or spin–orbit coupling, but for the values that name the coupling", "program": "dft"}, "notes": ["The change that spin–orbit coupling makes to the gap is from HSE06 made self-consistent with it.", "Coordinates of k are in the reciprocal axes of the conventional cell."], "values": {"band_gap_eV": 4.07, "gap_type": "indirect, but nearly direct", "valence_top_at": "zone-boundary point k = (0.5, 0, −0.5)", "conduction_bottom_at": "zone-boundary point k = (0.5, 0, 0)", "least_direct_gap_eV": 4.1, "least_direct_gap_at": "zone-boundary point k = (0.5, 0, 0)", "band_gap_with_spin_orbit_eV": 4.07, "gap_type_with_spin_orbit": "indirect", "least_direct_gap_with_spin_orbit_eV": 4.1}, "structure": {"cell": {"a": 6.212, "b": 9.797, "c": 6.703, "beta": 107.99}, "sites": [["Tl", "2a", 0.1794, -0.0034, 0.1784], ["V", "2a", 0.123, 0.3418, 0.3765], ["H", "2a", 0.0266, 0.1083, 0.6489], ["H", "2a", 0.1906, 0.613, 0.2675], ["H", "2a", 0.2794, 0.5499, 0.6921], ["H", "2a", 0.3252, 0.4161, 0.8177], ["H", "2a", 0.3897, 0.6881, 0.076], ["H", "2a", 0.4694, 0.1968, 0.6903], ["S", "2a", 0.4141, 0.847, 0.7346], ["O", "2a", 0.0449, 0.2895, 0.137], ["O", "2a", 0.0681, 0.5538, 0.2881], ["O", "2a", 0.1821, 0.2006, 0.5164], ["O", "2a", 0.1787, 0.8725, 0.5882], ["O", "2a", 0.2258, 0.4559, 0.6887], ["O", "2a", 0.3777, 0.7097, 0.2134], ["O", "2a", 0.4402, 0.3886, 0.3977], ["O", "2a", 0.4419, 0.7019, 0.7885], ["O", "2a", 0.4609, 0.9341, 0.9186]], "relaxed_in": "r²SCAN", "starting_structure": "a calculated one from the Materials Project"}, "ground_state": {"method": "r²SCAN", "program": "dft", "energy_above_hull_meV_per_atom": 1, "band_gap_eV": 2.97, "band_gap_with_spin_orbit_eV": 2.97, "magnetic_order": "none"}, "notes_on_the_results": {"on_the_method": {"known_error": "In our tests on 35 oxides of early transition metals to which it gave over 4 eV, HSE06's gap was always wider than the measured one, mostly an edge of absorption, by 1.0 eV on average."}}, "run_times": {"this_property": ["HSE06 single point with band energies, 2 runs (36 atoms): 29 s (12 k-points, bands at 2 k-points) and 51 s (24 k-points, bands at 5 k-points) on 16 vCPUs (AMD EPYC).", "HSE06+SOC single point with band energies (36 atoms, 12 k-points, bands at 2 k-points): 2.1 min on 32 vCPUs (AMD EPYC).", "Together these used 88 vCPU-minutes."]}}